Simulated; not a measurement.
{"formula": "CrNbF6", "space_group": "I4/mmm", "property": "refractive index and optical absorption", "method": {"name": "r²SCAN+U by independent particles, moved to HSE06's gap, without excitons, local fields, phonons or spin–orbit coupling", "program": "dft", "known_error": "We have no test on magnets, and in our tests on 54 other crystals with direct gaps over 1.2 eV, it missed the refractive index measured below the gap by 3% on average."}, "notes": ["The onsets share the error of HSE06's gap. In our tests on 44 magnetic insulators of 3d metals, HSE06 missed the measured gap, mostly an edge of absorption, by 0.7 eV on average, and was usually too wide.", "The remaining notes are on the crystal's structure and ground state.", "A real form can lie above another if it is made at high pressure or temperature. DFT can also misrank two forms, as r²SCAN puts rutile above anatase, and hcp Co above bcc.", "r²SCAN+U can choose the wrong magnetic order, or give one to a crystal that really has none."], "caution": "Some of these results are doubtful; see the notes after them.", "structure": {"cell": {"a": 5.659, "c": 8.59}, "sites": [["Cr", "2a", 0, 0, 0], ["Nb", "2b", 0, 0, 0.5], ["F", "4e", 0, 0, 0.2774], ["F", "8h", 0.2474, 0.2474, 0]], "relaxed_in": "r²SCAN+U (U = 1 eV on Cr)", "starting_structure": "a calculated one from the Materials Project"}, "values": {"refractive_index_at_long_wavelengths": 1.5, "electronic_permittivity": 2.26, "refractive_index_at_589_nm": 1.53, "refractive_index_at_589_nm_by_polarisation": {"across c": 1.51, "along c": 1.55}, "birefringence_at_long_wavelengths": 0.036, "birefringence_at_589_nm": 0.04, "abbe_number": null, "onset_of_direct_absorption_at_1_per_μm_eV": 3.97, "onset_above_band_gap_eV": 1.48, "onset_of_direct_absorption_at_10_per_μm_eV": 4.02, "direct_absorption_at_589_nm_per_μm": 0, "efficiency_of_an_ideal_solar_cell_0.5_μm_thick_by_direct_absorption_percent": 0.5}, "ground_state": {"method": "r²SCAN+U", "program": "dft", "energy_above_hull_meV_per_atom": 41, "magnetic_order": "antiferromagnetic"}, "notes_on_the_results": {"notes": ["Every transition is moved up by 1.56 eV, which makes the least direct gap 2.50 eV, as in HSE06. That is also its band gap, to within 0.02 eV.", "The transition across r²SCAN+U's least direct gap is forbidden or nearly so: its Kane energy 2|p|²/m is under 0.01 eV. No transition at that point up to 3.0 eV higher has a mean Kane energy of 1 eV.", "Direct absorption that is under 1 per μm, but can still matter in a thick piece, begins at the least direct gap of 2.50 eV.", "The polarisations' onsets lie close together: their spread, from where one reaches 1 per μm to where all do, is 0.08 eV.", "Up to 10 eV, the mean ε₂, smoothed, has 7 peaks, of which the lowest in energy and the most prominent are 0.93 at 4.1 eV, 1.9 at 4.6 eV, 1.5 at 5.7 eV and 2.8 at 8.7 eV.", "The mean index rises by 0.0206 from 656 to 486 nm, for an Abbe number of 25.7, which doesn't count, since the crystal absorbs at or near those wavelengths.", "Sunlight (AM1.5G) offers 6.3 mA/cm² above the band gap of 2.49 eV, of which a film 500 nm thick on a mirror, with no reflection at its front, absorbs 0.2. With only the radiative loss of a perfect absorber with that gap, a film's efficiency would be 0.5%. That is as uncertain as the absorption near the edge.", "The shift exceeds the gap that it corrects, so the strength of the absorption near the edge is uncertain. Where that absorption is strong, the index is uncertain too, even at long wavelengths. In a magnet one shift for all transitions is crude, and those within an ion's own shell, which colour many such crystals, are missing.", "The remaining notes are on the crystal's structure and ground state.", "Another structure of this formula, one built by analogy with a form of NbVF₆, in space group P-1, lies 9 meV per atom below the crystal.", "The crystal has moments on Nb, which has no U, and in our tests on such compounds the gap in r²SCAN+U was typically a third of HSE06's."]}, "run_times": {"this_property": ["HSE06 single point with band energies (16 atoms, 32 k-points, bands at 2 k-points, spin-polarised): 2.3 min on 16 vCPUs (AMD EPYC).", "r²SCAN+U single point with independent-particle optics, 2 runs (16 atoms, 150 k-points, spin-polarised): 57 s (1 k-point for the optics, 42 empty bands) and 14 min (76 empty bands) on 4 vCPUs (AMD EPYC).", "Together these used 98 vCPU-minutes."]}}